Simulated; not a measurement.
{"material": "LuSi on AlGaAs₂(110)", "family": "metallic compounds on III–V and II–VI semiconductors", "design": {"semiconductor": "AlGaAs2", "face": "(110)", "contact": "LuSi"}, "name": "LuSi on AlGaAs₂(110)", "semiconductor": "AlGaAs2", "semiconductor_face": "(110)", "contact": "LuSi", "contact_structure": "CrB type", "contact_space_group": "Cmcm", "spin": "none, so any magnetic order is left out", "terminating_element": null, "segregated_element": null, "method": "Periodic cells of alternating semiconductor and contact, each with two interfaces and its own orientation of the contact, which takes the strain. The learned potential PET-MAD chose each cell's endings and arrangement. Our DFT code then relaxed all but the semiconductor's middle in r²SCAN (PAW, 480 eV). A barrier joins r²SCAN's Fermi level to the bulk's HSE06 band edges through the electrostatic potential in that middle, with spin–orbit coupling in the valence edge. It and the interface energy are means of the cell's two interfaces. The interface energy is against the bulk semiconductor and the strained contact, whose strain energy is the learned potential's, at the chemical potentials given, and against the pure element for any added atoms. A relaxation has settled once its forces are under 0.12 eV/Å and the next step promises under 0.03 eV, or once they are under 0.35 eV/Å and two steps have gained under 0.03 eV.", "check_against_measurements": {"summary": "This method failed its comparison with measurements on such contacts. Against 47 published barriers of cleanly laid contacts on III–V crystals, nearly all pure metals and two on an antimony-covered face, it was 0.30 eV off (root mean square), and 0.19 eV too low on average. The difference between two contacts on one crystal was 0.22 eV off, which is worse than the 0.17 eV of predicting none, though the difference between two semiconductors under one metal did beat that. These compounds, the ordered alloys and interface energies are unchecked. So these values are this method's, and aren't known to be a real contact's.", "properties": {}}, "notes": ["arsenic's chemical potential is against its layers as r²SCAN relaxed them, which lie much further apart than in grey arsenic", "the 4f electrons of Lu are held in the core, as for a trivalent atom", "every interface is clean and at 0 K; the search lets the outer 3 to 4 Å of each crystal mix, which for a reactive metal can take up most or all of the contact, as that may be only 11 Å thick", "the search is short and can miss the lowest arrangement, and the barriers have no image lowering or band bending", "the k-mesh is shifted to leave out the zone's centre, so states at a band's very edge aren't sampled; a negative barrier means that the Fermi level lies in the band, and its size is rough", "VASP supplied the band edges' small steps from the k-mesh to the true extrema, and the spin–orbit shift", "AlGaAs₂ is an ordered crystal, which stands for the alloy with equal parts", "a parent compound's calculated gap is 0.2 to 0.4 eV too narrow, so this crystal's is probably narrower than the real alloy's"], "caution": "Some of these results are doubtful; see the notes after them.", "electron_barrier_eV": 0.83, "hole_barrier_eV": 0.91, "hse06_band_gap_eV": 1.74, "interface_energy_J_per_m2": 0.26, "values_are": "means over the cells", "cells_without_a_result": 0, "barrier_standard_error_eV": 0.07, "barrier_standard_error_is": "from the difference between a cell's two interfaces", "chemical_potentials_against_the_elements_eV": {"Al": -0.71, "Ga": -0.71, "As": -0.36, "Lu": -0.87, "Si": -0.87}, "cells": [{"contact_face": "(130)", "contact_strains_percent": [0.7, -0.4], "area_angstrom2": 91.0, "formula": "Al26As56Ga26Lu36Si27", "electron_barrier_eV": 0.79, "hole_barrier_eV": 0.95, "interface_energy_J_per_m2": 0.29, "rough_electron_barriers_at_the_semiconductors_upper_and_lower_faces_from_the_field_in_its_middle_eV": [0.89, 0.69], "k_mesh": [4, 2, 1], "largest_force_eV_per_angstrom": 0.045, "relaxation_settled": true, "thickest_mixed_layer_angstrom": 2.7, "contact_atoms": 63, "contact_atoms_over_3.6_angstrom_from_the_semiconductors": 34, "structure_from_the_learned_potential": {"lattice_angstrom": [[8.029, 0.0, 0.0], [0.0, 11.333, 0.0], [-2.526, 3.314, 41.11]], "species": ["Lu", "Lu", "Lu", "Lu", "Lu", "Lu", "Si", "Si", "Si", "As", "As", "Si", "Lu", "Lu", "Lu", "Lu", "Lu", "Lu", "As", "As", "Al", "Al", "As", "As", "As", "As", "Ga", "Ga", "Ga", "Ga", "Al", "Al", "Al", "Al", "As", "As", "As", "As", "Ga", "As", "Ga", "As", "Ga", "As", "Ga", "As", "Al", "Al", "Al", "Al", "As", "As", "As", "As", "Ga", "As", "Ga", "As", "Ga", "As", "Ga", "As", "Al", "Al", "Al", "Al", "As", "As", "As", "As", "Ga", "As", "Ga", "As", "Ga", "As", "Ga", "As", "Al", "Al", "Al", "Al", "As", "As", "As", "As", "Ga", "As", "Ga", "As", "Ga", "As", "Ga", "As", "As", "As", "As", "As", "Al", "Al", "Al", "Al", "Ga", "Ga", "As", "Ga", "As", "Ga", "As", "As", "Al", "As", "As", "As", "Al", "As", "Al", "Lu", "Lu", "As", "As", "Ga", "As", "Lu", "Lu", "Ga", "Lu", "Lu", "Si", "As", "Al", "Si", "Si", "Si", "Si", "Lu", "Lu", "Lu", "Lu", "Lu", "Lu", "Si", "Si", "Si", "Si", "Si", "Si", "Lu", "Lu", "Lu", "Lu", "Lu", "Lu", "Si", "Si", "Si", "Si", "Si", "Si", "Lu", "Lu", "Lu", "Lu", "Lu", "Lu", "Si", "Si", "Si", "Si", "Si", "Si"], "cartesian_positions_angstrom": [[2.894, 5.566, -15.954], [2.863, 1.875, -15.884], [2.849, 9.372, -15.882], [7.836, 3.738, -15.665], [7.844, 7.504, -15.628], [7.819, 11.217, -15.537], [4.972, 3.729, -15.231], [4.864, 7.468, -14.991], [4.8, 11.297, -14.944], [0.932, 5.628, -13.932], [0.722, 1.855, -13.902], [0.902, 9.266, -13.816], [5.889, 1.94, -13.298], [6.182, 5.651, -13.243], [6.004, 9.324, -13.152], [2.498, 11.402, -12.885], [2.905, 7.31, -12.873], [1.302, 3.698, -12.029], [4.084, 4.335, -12.012], [3.843, 9.557, -11.48], [1.057, 9.16, -11.375], [6.374, 3.636, -11.02], [6.061, 7.31, -10.385], [6.143, 1.285, -10.237], [2.018, 1.54, -10.191], [1.808, 7.024, -10.16], [0.198, 11.173, -10.085], [4.115, 5.779, -9.998], [7.785, 5.581, -10.014], [3.992, 11.397, -9.871], [6.035, 8.474, -8.115], [6.045, 2.779, -8.068], [1.968, 8.458, -8.047], [2.028, 2.827, -8.054], [4.043, 4.267, -8.05], [8.028, 9.912, -7.997], [8.025, 4.221, -7.989], [3.998, 9.88, -7.976], [8.029, 0.0, -6.022], [6.022, 7.089, -6.022], [8.029, 5.667, -6.022], [6.022, 1.422, -6.022], [4.015, 0.0, -6.022], [2.007, 7.089, -6.022], [4.015, 5.667, -6.022], [2.007, 1.422, -6.022], [6.022, 8.5, -4.015], [6.022, 2.833, -4.015], [2.007, 8.5, -4.015], [2.007, 2.833, -4.015], [8.029, 9.911, -4.015], [8.029, 4.245, -4.015], [4.015, 9.911, -4.015], [4.015, 4.245, -4.015], [8.029, 0.0, -2.007], [6.022, 7.089, -2.007], [8.029, 5.667, -2.007], [6.022, 1.422, -2.007], [4.015, 0.0, -2.007], [2.007, 7.089, -2.007], [4.015, 5.667, -2.007], [2.007, 1.422, -2.007], [6.022, 8.5, 0.0], [6.022, 2.833, 0.0], [2.007, 8.5, 0.0], [2.007, 2.833, 0.0], [8.029, 9.911, 0.0], [8.029, 4.245, 0.0], [4.015, 9.911, 0.0], [4.015, 4.245, 0.0], [8.029, 0.0, 2.007], [6.022, 7.089, 2.007], [8.029, 5.667, 2.007], [6.022, 1.422, 2.007], [4.015, 0.0, 2.007], [2.007, 7.089, 2.007], [4.015, 5.667, 2.007], [2.007, 1.422, 2.007], [6.022, 8.5, 4.015], [6.022, 2.833, 4.015], [2.007, 8.5, 4.015], [2.007, 2.833, 4.015], [8.029, 9.911, 4.015], [8.029, 4.245, 4.015], [4.015, 9.911, 4.015], [4.015, 4.245, 4.015], [8.029, 0.0, 6.022], [6.022, 7.089, 6.022], [8.029, 5.667, 6.022], [6.022, 1.422, 6.022], [4.015, 0.0, 6.022], [2.007, 7.089, 6.022], [4.015, 5.667, 6.022], [2.007, 1.422, 6.022], [4.012, 9.795, 7.971], [0.009, 9.835, 8.007], [8.016, 4.281, 8.047], [4.011, 4.342, 8.062], [2.022, 2.93, 7.929], [5.99, 2.875, 8.037], [6.038, 8.429, 8.073], [1.99, 8.398, 8.128], [4.094, 11.368, 9.792], [8.011, 11.434, 9.832], [2.057, 1.382, 9.756], [0.042, 5.583, 10.134], [6.034, 1.496, 10.03], [3.953, 5.675, 10.162], [6.049, 7.039, 10.239], [1.951, 7.157, 10.35], [2.114, 2.758, 11.702], [4.027, 10.182, 11.916], [4.187, 3.971, 11.95], [7.839, 3.712, 11.946], [6.056, 8.865, 11.939], [7.898, 10.497, 12.072], [1.788, 8.881, 12.37], [5.781, 1.423, 12.87], [6.092, 5.758, 13.137], [2.549, 1.261, 13.599], [0.504, 4.673, 14.16], [6.909, 8.656, 14.28], [3.799, 6.696, 14.43], [3.959, 9.362, 14.522], [3.15, 4.064, 14.542], [0.383, 2.274, 14.828], [0.789, 10.791, 14.926], [1.134, 7.139, 15.123], [5.956, 10.899, 15.49], [5.592, 3.21, 15.504], [4.033, 1.219, 15.545], [5.82, 7.002, 15.708], [2.005, 9.054, 16.914], [1.91, 1.402, 17.036], [1.908, 5.067, 17.073], [7.014, 5.04, 17.187], [6.972, 1.384, 17.315], [6.97, 8.962, 17.294], [3.915, 7.018, 17.67], [3.994, 10.796, 17.801], [3.936, 3.233, 17.838], [0.935, 7.043, 18.099], [0.936, 10.81, 18.171], [0.892, 3.256, 18.248], [5.123, 8.893, 19.532], [5.116, 1.356, 19.567], [5.137, 5.147, 19.507], [2.088, 8.913, 19.957], [2.071, 1.36, 20.007], [2.083, 5.153, 19.995], [7.131, 7.015, 20.319], [7.104, 10.806, 20.338], [7.081, 3.246, 20.367], [4.099, 7.021, 20.718], [4.081, 10.801, 20.757], [4.071, 3.252, 20.775], [0.232, 8.913, 22.141], [0.196, 1.364, 22.18], [0.214, 5.13, 22.172], [5.223, 8.914, 22.538], [5.194, 1.358, 22.599], [5.21, 5.13, 22.559], [2.235, 7.024, 22.923], [2.214, 10.819, 22.967], [2.199, 3.237, 22.991], [7.222, 7.023, 23.357], [7.235, 10.793, 23.37], [7.211, 3.258, 23.413], [3.357, 8.947, 24.725], [3.291, 1.358, 24.816], [3.331, 5.108, 24.746]]}, "structure_relaxed_in_r2scan": {"lattice_angstrom": [[8.029, 0.0, 0.0], [0.0, 11.333, 0.0], [-2.364, 3.358, 41.294]], "species": ["Lu", "Lu", "Lu", "Lu", "Lu", "Lu", "Si", "Si", "Si", "As", "As", "Si", "Lu", "Lu", "Lu", "Lu", "Lu", "Lu", "As", "As", "Al", "Al", "As", "As", "As", "As", "Ga", "Ga", "Ga", "Ga", "Al", "Al", "Al", "Al", "As", "As", "As", "As", "Ga", "As", "Ga", "As", "Ga", "As", "Ga", "As", "Al", "Al", "Al", "Al", "As", "As", "As", "As", "Ga", "As", "Ga", "As", "Ga", "As", "Ga", "As", "Al", "Al", "Al", "Al", "As", "As", "As", "As", "Ga", "As", "Ga", "As", "Ga", "As", "Ga", "As", "Al", "Al", "Al", "Al", "As", "As", "As", "As", "Ga", "As", "Ga", "As", "Ga", "As", "Ga", "As", "As", "As", "As", "As", "Al", "Al", "Al", "Al", "Ga", "Ga", "As", "Ga", "As", "Ga", "As", "As", "Al", "As", "As", "As", "Al", "As", "Al", "Lu", "Lu", "As", "As", "Ga", "As", "Lu", "Lu", "Ga", "Lu", "Lu", "Si", "As", "Al", "Si", "Si", "Si", "Si", "Lu", "Lu", "Lu", "Lu", "Lu", "Lu", "Si", "Si", "Si", "Si", "Si", "Si", "Lu", "Lu", "Lu", "Lu", "Lu", "Lu", "Si", "Si", "Si", "Si", "Si", "Si", "Lu", "Lu", "Lu", "Lu", "Lu", "Lu", "Si", "Si", "Si", "Si", "Si", "Si"], "cartesian_positions_angstrom": [[2.846, 5.55, -16.07], [2.823, 1.823, -16.013], [2.817, 9.352, -16.019], [7.811, 3.71, -15.732], [7.814, 7.49, -15.688], [7.799, 11.19, -15.62], [4.891, 3.701, -15.286], [4.802, 7.443, -15.092], [4.776, 11.271, -15.033], [0.908, 5.601, -13.995], [0.75, 1.818, -13.989], [0.9, 9.258, -13.87], [5.96, 1.909, -13.397], [6.115, 5.57, -13.429], [5.978, 9.312, -13.286], [2.56, 11.371, -13.006], [2.869, 7.298, -12.953], [1.345, 3.683, -12.116], [4.112, 4.373, -11.974], [3.851, 9.557, -11.491], [1.143, 9.2, -11.416], [6.472, 3.644, -11.197], [6.107, 7.284, -10.3], [6.136, 1.336, -10.233], [2.021, 1.559, -10.208], [1.82, 7.044, -10.163], [0.206, 11.201, -10.098], [4.133, 5.812, -9.985], [7.836, 5.542, -10.017], [3.989, 11.403, -9.896], [6.046, 8.485, -8.104], [6.043, 2.779, -8.072], [1.972, 8.476, -8.053], [2.029, 2.828, -8.062], [4.038, 4.274, -8.041], [8.029, 9.933, -7.995], [8.029, 4.214, -7.961], [4.007, 9.896, -7.974], [8.029, 0.0, -6.022], [6.022, 7.089, -6.022], [8.029, 5.667, -6.022], [6.022, 1.422, -6.022], [4.015, 0.0, -6.022], [2.007, 7.089, -6.022], [4.015, 5.667, -6.022], [2.007, 1.422, -6.022], [6.022, 8.5, -4.015], [6.022, 2.833, -4.015], [2.007, 8.5, -4.015], [2.007, 2.833, -4.015], [8.029, 9.911, -4.015], [8.029, 4.245, -4.015], [4.015, 9.911, -4.015], [4.015, 4.245, -4.015], [8.029, 0.0, -2.007], [6.022, 7.089, -2.007], [8.029, 5.667, -2.007], [6.022, 1.422, -2.007], [4.015, 0.0, -2.007], [2.007, 7.089, -2.007], [4.015, 5.667, -2.007], [2.007, 1.422, -2.007], [6.022, 8.5, 0.0], [6.022, 2.833, 0.0], [2.007, 8.5, 0.0], [2.007, 2.833, 0.0], [8.029, 9.911, 0.0], [8.029, 4.245, 0.0], [4.015, 9.911, 0.0], [4.015, 4.245, 0.0], [8.029, 0.0, 2.007], [6.022, 7.089, 2.007], [8.029, 5.667, 2.007], [6.022, 1.422, 2.007], [4.015, 0.0, 2.007], [2.007, 7.089, 2.007], [4.015, 5.667, 2.007], [2.007, 1.422, 2.007], [6.022, 8.5, 4.015], [6.022, 2.833, 4.015], [2.007, 8.5, 4.015], [2.007, 2.833, 4.015], [8.029, 9.911, 4.015], [8.029, 4.245, 4.015], [4.015, 9.911, 4.015], [4.015, 4.245, 4.015], [8.029, 0.0, 6.022], [6.022, 7.089, 6.022], [8.029, 5.667, 6.022], [6.022, 1.422, 6.022], [4.015, 0.0, 6.022], [2.007, 7.089, 6.022], [4.015, 5.667, 6.022], [2.007, 1.422, 6.022], [4.003, 9.794, 7.957], [0.004, 9.839, 7.996], [8.012, 4.286, 8.044], [4.003, 4.358, 8.063], [2.019, 2.933, 7.936], [5.98, 2.889, 8.032], [6.035, 8.436, 8.069], [1.985, 8.398, 8.131], [4.054, 11.356, 9.787], [7.969, 11.448, 9.812], [2.023, 1.372, 9.75], [0.028, 5.586, 10.152], [5.986, 1.481, 9.989], [3.964, 5.686, 10.182], [6.048, 7.049, 10.207], [1.946, 7.162, 10.356], [2.074, 2.732, 11.709], [4.029, 10.148, 11.902], [4.173, 3.923, 11.902], [7.805, 3.699, 11.912], [6.052, 8.836, 11.936], [7.87, 10.489, 12.034], [1.762, 8.893, 12.356], [5.808, 1.448, 12.839], [6.008, 5.597, 13.288], [2.552, 1.216, 13.58], [0.444, 4.66, 14.155], [6.818, 8.668, 14.33], [3.719, 6.67, 14.424], [3.889, 9.336, 14.537], [3.064, 4.029, 14.504], [0.403, 2.231, 14.747], [0.728, 10.756, 14.894], [1.071, 7.154, 15.102], [5.886, 10.892, 15.496], [5.536, 3.316, 15.48], [4.067, 1.241, 15.507], [5.737, 7.016, 15.704], [1.974, 9.06, 16.907], [1.886, 1.44, 16.977], [1.87, 5.053, 17.01], [6.98, 5.074, 17.224], [6.963, 1.411, 17.25], [6.961, 8.986, 17.296], [3.89, 7.027, 17.701], [3.967, 10.837, 17.818], [3.918, 3.239, 17.833], [0.92, 7.052, 18.094], [0.912, 10.84, 18.178], [0.865, 3.274, 18.266], [5.136, 8.919, 19.548], [5.146, 1.381, 19.567], [5.134, 5.159, 19.532], [2.119, 8.944, 19.959], [2.104, 1.378, 19.997], [2.101, 5.171, 19.995], [7.152, 7.026, 20.362], [7.127, 10.824, 20.384], [7.098, 3.27, 20.42], [4.125, 7.042, 20.77], [4.116, 10.82, 20.808], [4.101, 3.27, 20.825], [0.299, 8.934, 22.184], [0.269, 1.383, 22.224], [0.274, 5.14, 22.221], [5.309, 8.92, 22.577], [5.286, 1.375, 22.633], [5.293, 5.158, 22.602], [2.305, 7.032, 23.008], [2.288, 10.838, 23.038], [2.278, 3.255, 23.059], [7.309, 7.042, 23.426], [7.316, 10.813, 23.444], [7.297, 3.272, 23.487], [3.477, 8.956, 24.803], [3.42, 1.379, 24.89], [3.452, 5.126, 24.839]]}}, {"contact_face": "(010)", "contact_strains_percent": [4.6, -6.9], "area_angstrom2": 91.0, "formula": "Al26As55Ga26Lu37Si24", "electron_barrier_eV": 0.76, "hole_barrier_eV": 0.98, "interface_energy_J_per_m2": 0.17, "rough_electron_barriers_at_the_semiconductors_upper_and_lower_faces_from_the_field_in_its_middle_eV": [0.9, 0.62], "k_mesh": [6, 2, 1], "largest_force_eV_per_angstrom": 0.052, "relaxation_settled": true, "thickest_mixed_layer_angstrom": 2.6, "contact_atoms": 61, "contact_atoms_over_3.6_angstrom_from_the_semiconductors": 37, "structure_from_the_learned_potential": {"lattice_angstrom": [[0.0, 5.667, 0.0], [-16.059, 0.0, 0.0], [-6.203, -1.74, 40.448]], "species": ["Si", "Si", "Si", "Si", "Si", "Si", "Lu", "Lu", "Lu", "Lu", "Lu", "Lu", "Lu", "Lu", "Lu", "Lu", "Lu", "Lu", "Ga", "As", "As", "As", "As", "Ga", "Al", "As", "Al", "Al", "As", "As", "As", "Al", "As", "As", "As", "Ga", "Ga", "Ga", "Ga", "As", "Al", "Al", "Al", "As", "Al", "As", "As", "As", "Ga", "As", "Ga", "As", "Ga", "As", "Ga", "As", "Al", "Al", "Al", "Al", "As", "As", "As", "As", "Ga", "As", "Ga", "As", "Ga", "As", "Ga", "As", "Al", "Al", "Al", "Al", "As", "As", "As", "As", "Ga", "As", "Ga", "As", "Ga", "As", "Ga", "As", "Al", "Al", "Al", "Al", "As", "As", "As", "As", "Ga", "As", "Ga", "As", "Ga", "As", "Ga", "As", "As", "As", "As", "As", "Al", "Al", "Al", "Al", "Ga", "Ga", "As", "Lu", "As", "Ga", "As", "Ga", "Al", "Al", "As", "Lu", "As", "As", "As", "Lu", "Lu", "Lu", "Lu", "Lu", "Lu", "Lu", "Lu", "Lu", "Lu", "Lu", "Si", "Si", "Si", "Si", "Si", "Si", "Si", "Si", "Si", "Si", "Si", "Si", "Lu", "Lu", "Lu", "Lu", "Lu", "Lu", "Lu", "Lu", "Lu", "Lu", "Lu", "Lu", "Si", "Si", "Si", "Si", "Si", "Si"], "cartesian_positions_angstrom": [[-7.642, 2.303, -17.812], [-2.292, 2.383, -17.845], [-4.961, 5.177, -17.797], [-12.991, 2.298, -17.943], [-10.32, 5.122, -17.871], [-15.7, 5.149, -17.906], [-13.002, 5.126, -17.377], [-10.318, 2.299, -17.209], [-4.955, 2.349, -17.156], [-15.675, 2.316, -17.246], [-7.661, 5.125, -17.11], [-2.288, 5.234, -17.125], [-2.25, 2.532, -14.949], [-13.01, 2.334, -15.041], [-7.661, 2.328, -14.842], [-4.861, 5.082, -14.794], [-15.745, 5.114, -14.905], [-10.473, 5.036, -14.628], [-7.651, 5.159, -14.417], [-10.363, 2.15, -14.406], [-13.146, 5.237, -14.736], [-4.954, 2.186, -14.376], [-15.612, 2.242, -14.412], [-2.181, 5.822, -13.399], [-5.821, 2.905, -12.122], [-7.992, 4.136, -12.176], [-14.257, 3.056, -12.151], [-10.081, 2.751, -12.005], [-11.983, 4.238, -12.101], [-0.261, 4.436, -12.024], [-3.834, 4.369, -12.008], [-2.004, 2.593, -11.903], [-5.967, 1.415, -10.144], [-14.094, 1.483, -10.178], [-10.018, 1.297, -10.078], [-7.964, 5.614, -10.107], [-12.115, 5.633, -10.094], [-3.965, 5.679, -9.936], [-0.016, 5.721, -9.959], [-2.007, 1.431, -9.809], [-10.041, 2.805, -8.07], [-6.034, 2.788, -8.057], [-14.036, 2.802, -8.063], [-8.018, 4.22, -8.072], [-1.999, 2.92, -7.923], [-12.052, 4.242, -8.056], [-4.054, 4.224, -7.994], [-16.017, 4.248, -8.012], [-12.044, 0.0, -6.022], [-14.051, 1.422, -6.022], [-8.029, 0.0, -6.022], [-10.037, 1.422, -6.022], [-4.015, 0.0, -6.022], [-6.022, 1.422, -6.022], [0.0, 0.0, -6.022], [-2.007, 1.422, -6.022], [-14.051, 2.833, -4.015], [-10.037, 2.833, -4.015], [-6.022, 2.833, -4.015], [-2.007, 2.833, -4.015], [-12.044, 4.245, -4.015], [-8.029, 4.245, -4.015], [-4.015, 4.245, -4.015], [0.0, 4.245, -4.015], [-12.044, 0.0, -2.007], [-14.051, 1.422, -2.007], [-8.029, 0.0, -2.007], [-10.037, 1.422, -2.007], [-4.015, 0.0, -2.007], [-6.022, 1.422, -2.007], [0.0, 0.0, -2.007], [-2.007, 1.422, -2.007], [-14.051, 2.833, 0.0], [-10.037, 2.833, 0.0], [-6.022, 2.833, 0.0], [-2.007, 2.833, 0.0], [-12.044, 4.245, 0.0], [-8.029, 4.245, 0.0], [-4.015, 4.245, 0.0], [0.0, 4.245, 0.0], [-12.044, 0.0, 2.007], [-14.051, 1.422, 2.007], [-8.029, 0.0, 2.007], [-10.037, 1.422, 2.007], [-4.015, 0.0, 2.007], [-6.022, 1.422, 2.007], [0.0, 0.0, 2.007], [-2.007, 1.422, 2.007], [-14.051, 2.833, 4.015], [-10.037, 2.833, 4.015], [-6.022, 2.833, 4.015], [-2.007, 2.833, 4.015], [-12.044, 4.245, 4.015], [-8.029, 4.245, 4.015], [-4.015, 4.245, 4.015], [0.0, 4.245, 4.015], [-12.044, 0.0, 6.022], [-14.051, 1.422, 6.022], [-8.029, 0.0, 6.022], [-10.037, 1.422, 6.022], [-4.015, 0.0, 6.022], [-6.022, 1.422, 6.022], [0.0, 0.0, 6.022], [-2.007, 1.422, 6.022], [-12.05, 4.162, 7.909], [-16.027, 4.306, 7.99], [-8.056, 4.214, 8.127], [-3.986, 4.27, 8.086], [-14.034, 2.78, 8.034], [-1.959, 2.888, 8.031], [-5.997, 2.845, 8.009], [-10.09, 2.757, 8.08], [-0.066, 5.722, 9.992], [-8.263, 5.912, 9.966], [-6.066, 1.444, 10.037], [-12.664, 5.331, 10.218], [-10.445, 1.332, 10.033], [-4.611, 5.003, 10.336], [-1.888, 1.992, 10.308], [-14.521, 2.098, 10.478], [-0.333, 3.579, 11.559], [-5.876, 3.24, 11.831], [-11.274, 3.784, 12.439], [-8.613, 3.489, 12.913], [-3.124, 5.795, 12.507], [-13.739, 0.691, 12.583], [-8.448, 6.253, 12.609], [-0.43, 0.667, 12.737], [-3.091, 3.043, 12.755], [-5.808, 0.406, 12.798], [-11.074, 0.912, 12.953], [-13.878, 3.504, 13.062], [-5.81, 3.317, 15.034], [-0.474, 3.39, 15.091], [-11.185, 3.56, 15.259], [-3.123, 0.469, 15.185], [-8.487, 0.625, 15.288], [-13.847, 0.662, 15.291], [-0.46, 0.562, 15.829], [-5.803, 0.507, 15.823], [-3.139, 3.299, 15.807], [-11.167, 0.715, 15.916], [-8.485, 3.455, 15.85], [-13.867, 3.486, 15.919], [-4.479, 1.945, 17.356], [-1.789, 4.77, 17.367], [-9.837, 2.074, 17.461], [-7.142, 4.812, 17.402], [-15.201, 2.027, 17.432], [-12.513, 4.91, 17.486], [-4.468, 4.772, 18.077], [-1.804, 1.946, 18.1], [-9.828, 4.892, 18.163], [-7.144, 1.999, 18.11], [-15.196, 4.845, 18.158], [-12.52, 2.072, 18.189], [-4.486, 1.974, 20.254], [-1.792, 4.793, 20.266], [-9.84, 2.042, 20.342], [-7.173, 4.849, 20.298], [-15.167, 1.985, 20.33], [-12.509, 4.858, 20.361], [-4.492, 4.826, 20.946], [-1.786, 1.955, 20.966], [-9.834, 4.865, 21.065], [-7.165, 2.027, 21.009], [-15.181, 4.814, 21.063], [-12.505, 2.025, 21.09]]}, "structure_relaxed_in_r2scan": {"lattice_angstrom": [[0.0, 5.667, 0.0], [-16.059, 0.0, 0.0], [-6.244, -1.651, 40.503]], "species": ["Si", "Si", "Si", "Si", "Si", "Si", "Lu", "Lu", "Lu", "Lu", "Lu", "Lu", "Lu", "Lu", "Lu", "Lu", "Lu", "Lu", "Ga", "As", "As", "As", "As", "Ga", "Al", "As", "Al", "Al", "As", "As", "As", "Al", "As", "As", "As", "Ga", "Ga", "Ga", "Ga", "As", "Al", "Al", "Al", "As", "Al", "As", "As", "As", "Ga", "As", "Ga", "As", "Ga", "As", "Ga", "As", "Al", "Al", "Al", "Al", "As", "As", "As", "As", "Ga", "As", "Ga", "As", "Ga", "As", "Ga", "As", "Al", "Al", "Al", "Al", "As", "As", "As", "As", "Ga", "As", "Ga", "As", "Ga", "As", "Ga", "As", "Al", "Al", "Al", "Al", "As", "As", "As", "As", "Ga", "As", "Ga", "As", "Ga", "As", "Ga", "As", "As", "As", "As", "As", "Al", "Al", "Al", "Al", "Ga", "Ga", "As", "Lu", "As", "Ga", "As", "Ga", "Al", "Al", "As", "Lu", "As", "As", "As", "Lu", "Lu", "Lu", "Lu", "Lu", "Lu", "Lu", "Lu", "Lu", "Lu", "Lu", "Si", "Si", "Si", "Si", "Si", "Si", "Si", "Si", "Si", "Si", "Si", "Si", "Lu", "Lu", "Lu", "Lu", "Lu", "Lu", "Lu", "Lu", "Lu", "Lu", "Lu", "Lu", "Si", "Si", "Si", "Si", "Si", "Si"], "cartesian_positions_angstrom": [[-7.633, 2.275, -17.795], [-2.278, 2.291, -17.847], [-4.962, 5.129, -17.785], [-12.983, 2.272, -17.939], [-10.31, 5.113, -17.869], [-15.687, 5.112, -17.916], [-12.99, 5.094, -17.421], [-10.306, 2.303, -17.222], [-4.942, 2.313, -17.187], [-15.665, 2.266, -17.282], [-7.662, 5.093, -17.121], [-2.283, 5.134, -17.201], [-2.274, 2.407, -15.006], [-13.014, 2.285, -15.062], [-7.668, 2.326, -14.85], [-4.808, 5.018, -14.825], [-15.77, 5.076, -14.921], [-10.467, 5.015, -14.517], [-7.627, 5.166, -14.422], [-10.388, 2.124, -14.377], [-13.142, 5.166, -14.777], [-4.954, 2.115, -14.37], [-15.636, 2.22, -14.419], [-2.177, 5.861, -13.307], [-5.85, 2.886, -12.149], [-8.028, 4.138, -12.191], [-14.294, 3.065, -12.172], [-10.136, 2.773, -11.983], [-12.036, 4.243, -12.051], [-0.27, 4.463, -11.993], [-3.867, 4.362, -11.997], [-2.01, 2.67, -11.922], [-5.992, 1.432, -10.139], [-14.093, 1.516, -10.165], [-10.019, 1.304, -10.067], [-7.975, 5.606, -10.107], [-12.117, 5.652, -10.066], [-3.98, 5.701, -9.946], [-0.021, 5.756, -9.943], [-2.021, 1.459, -9.837], [-10.042, 2.812, -8.073], [-6.037, 2.799, -8.059], [-14.045, 2.824, -8.058], [-8.022, 4.228, -8.062], [-2.008, 2.923, -7.936], [-12.053, 4.253, -8.036], [-4.055, 4.243, -7.998], [-16.03, 4.264, -8.008], [-12.044, 0.0, -6.022], [-14.051, 1.422, -6.022], [-8.029, 0.0, -6.022], [-10.037, 1.422, -6.022], [-4.015, 0.0, -6.022], [-6.022, 1.422, -6.022], [0.0, 0.0, -6.022], [-2.007, 1.422, -6.022], [-14.051, 2.833, -4.015], [-10.037, 2.833, -4.015], [-6.022, 2.833, -4.015], [-2.007, 2.833, -4.015], [-12.044, 4.245, -4.015], [-8.029, 4.245, -4.015], [-4.015, 4.245, -4.015], [0.0, 4.245, -4.015], [-12.044, 0.0, -2.007], [-14.051, 1.422, -2.007], [-8.029, 0.0, -2.007], [-10.037, 1.422, -2.007], [-4.015, 0.0, -2.007], [-6.022, 1.422, -2.007], [0.0, 0.0, -2.007], [-2.007, 1.422, -2.007], [-14.051, 2.833, 0.0], [-10.037, 2.833, 0.0], [-6.022, 2.833, 0.0], [-2.007, 2.833, 0.0], [-12.044, 4.245, 0.0], [-8.029, 4.245, 0.0], [-4.015, 4.245, 0.0], [0.0, 4.245, 0.0], [-12.044, 0.0, 2.007], [-14.051, 1.422, 2.007], [-8.029, 0.0, 2.007], [-10.037, 1.422, 2.007], [-4.015, 0.0, 2.007], [-6.022, 1.422, 2.007], [0.0, 0.0, 2.007], [-2.007, 1.422, 2.007], [-14.051, 2.833, 4.015], [-10.037, 2.833, 4.015], [-6.022, 2.833, 4.015], [-2.007, 2.833, 4.015], [-12.044, 4.245, 4.015], [-8.029, 4.245, 4.015], [-4.015, 4.245, 4.015], [0.0, 4.245, 4.015], [-12.044, 0.0, 6.022], [-14.051, 1.422, 6.022], [-8.029, 0.0, 6.022], [-10.037, 1.422, 6.022], [-4.015, 0.0, 6.022], [-6.022, 1.422, 6.022], [0.0, 0.0, 6.022], [-2.007, 1.422, 6.022], [-12.016, 4.107, 7.885], [-16.018, 4.309, 7.997], [-8.029, 4.164, 8.029], [-3.962, 4.238, 8.041], [-14.027, 2.789, 8.066], [-1.927, 2.872, 8.044], [-5.983, 2.827, 7.999], [-10.038, 2.684, 8.125], [-0.066, 5.693, 10.033], [-8.056, 5.535, 10.112], [-6.03, 1.361, 9.981], [-12.451, 5.264, 10.251], [-10.24, 1.126, 10.02], [-4.53, 4.993, 10.308], [-1.879, 1.981, 10.332], [-14.585, 2.09, 10.496], [-0.408, 3.6, 11.61], [-6.108, 3.284, 11.557], [-11.256, 3.904, 12.468], [-8.613, 3.907, 12.961], [-3.137, 5.663, 12.48], [-13.716, 0.753, 12.531], [-8.381, 6.834, 12.807], [-0.441, 0.743, 12.788], [-3.25, 2.916, 12.648], [-5.856, 0.36, 12.746], [-11.044, 1.11, 12.891], [-13.904, 3.551, 13.053], [-5.887, 3.32, 15.059], [-0.528, 3.405, 15.08], [-11.216, 3.684, 15.315], [-3.188, 0.486, 15.146], [-8.538, 0.722, 15.396], [-13.889, 0.74, 15.274], [-0.513, 0.576, 15.764], [-5.849, 0.515, 15.795], [-3.191, 3.304, 15.757], [-11.214, 0.831, 15.895], [-8.534, 3.559, 15.882], [-13.906, 3.567, 15.89], [-4.518, 1.977, 17.366], [-1.806, 4.815, 17.364], [-9.889, 2.159, 17.534], [-7.166, 4.856, 17.45], [-15.234, 2.093, 17.475], [-12.573, 4.965, 17.532], [-4.483, 4.816, 18.055], [-1.84, 1.984, 18.076], [-9.87, 4.981, 18.176], [-7.18, 2.029, 18.105], [-15.236, 4.909, 18.163], [-12.57, 2.139, 18.205], [-4.524, 2.015, 20.269], [-1.835, 4.836, 20.304], [-9.882, 2.096, 20.394], [-7.205, 4.86, 20.332], [-15.208, 2.049, 20.378], [-12.543, 4.922, 20.414], [-4.531, 4.859, 20.938], [-1.832, 2.002, 20.941], [-9.852, 4.908, 21.076], [-7.203, 2.041, 21.004], [-15.217, 4.887, 21.076], [-12.544, 2.085, 21.102]]}}, {"contact_face": "(010)", "contact_strains_percent": [0.7, -3.3], "area_angstrom2": 91.0, "formula": "Al24As58Ga28Lu42Si40", "electron_barrier_eV": 1.01, "hole_barrier_eV": 0.73, "interface_energy_J_per_m2": 0.42, "rough_electron_barriers_at_the_semiconductors_upper_and_lower_faces_from_the_field_in_its_middle_eV": [1.09, 0.93], "k_mesh": [4, 2, 1], "largest_force_eV_per_angstrom": 0.16, "relaxation_settled": false, "thickest_mixed_layer_angstrom": 1.9, "contact_atoms": 82, "contact_atoms_over_3.6_angstrom_from_the_semiconductors": 58, "structure_from_the_learned_potential": {"lattice_angstrom": [[8.029, 0.0, 0.0], [0.0, 11.333, 0.0], [1.979, 3.531, 45.692]], "species": ["Lu", "Lu", "Lu", "Lu", "Lu", "Lu", "Si", "As", "Lu", "Lu", "Si", "Si", "Si", "Lu", "Lu", "As", "As", "Lu", "Lu", "As", "As", "As", "As", "As", "As", "Ga", "Ga", "Ga", "Ga", "Al", "Al", "Al", "Al", "As", "As", "As", "As", "Ga", "As", "Ga", "As", "Ga", "As", "Ga", "As", "Al", "Al", "Al", "Al", "As", "As", "As", "As", "Ga", "As", "Ga", "As", "Ga", "As", "Ga", "As", "Al", "Al", "Al", "Al", "As", "As", "As", "As", "Ga", "As", "Ga", "As", "Ga", "As", "Ga", "As", "Al", "Al", "Al", "Al", "As", "As", "As", "As", "Ga", "As", "Ga", "As", "Ga", "As", "Ga", "As", "As", "As", "As", "As", "Al", "Al", "Al", "Al", "Ga", "Ga", "Ga", "Ga", "As", "As", "As", "As", "As", "Al", "Al", "As", "As", "Al", "Al", "As", "Ga", "Ga", "As", "As", "Ga", "As", "As", "Ga", "As", "Lu", "Lu", "Lu", "Lu", "Lu", "Lu", "Si", "Si", "Si", "Si", "Si", "Si", "Si", "Si", "Si", "Si", "Si", "Si", "Lu", "Lu", "Lu", "Lu", "Lu", "Lu", "Lu", "Lu", "Lu", "Lu", "Lu", "Lu", "Si", "Si", "Si", "Si", "Si", "Si", "Si", "Si", "Si", "Si", "Si", "Si", "Lu", "Lu", "Lu", "Lu", "Lu", "Lu", "Lu", "Lu", "Lu", "Lu", "Lu", "Lu", "Si", "Si", "Si", "Si", "Si", "Si", "Si", "Si", "Si", "Si", "Si", "Si"], "cartesian_positions_angstrom": [[0.039, 8.383, -15.975], [3.991, 8.382, -15.975], [0.013, 0.853, -15.889], [4.021, 0.854, -15.89], [8.017, 4.732, -15.576], [4.049, 4.734, -15.574], [6.028, 7.344, -14.348], [2.012, 7.373, -14.208], [2.009, 10.118, -13.736], [6.026, 10.092, -13.743], [6.033, 5.193, -13.413], [0.015, 0.57, -13.234], [4.005, 0.568, -13.234], [2.014, 2.524, -13.075], [6.026, 2.416, -12.886], [4.024, 4.458, -12.351], [8.029, 4.453, -12.337], [8.011, 7.32, -12.334], [4.043, 7.322, -12.335], [0.0, 10.025, -11.809], [4.009, 10.024, -11.808], [2.012, 1.592, -10.206], [6.027, 1.552, -10.139], [2.011, 7.095, -10.16], [6.026, 7.098, -10.133], [8.032, 5.576, -9.924], [4.018, 5.576, -9.926], [0.018, 11.499, -9.861], [4.005, 11.499, -9.86], [2.009, 2.776, -8.085], [6.023, 2.789, -8.064], [2.009, 8.481, -8.069], [6.024, 8.501, -8.059], [0.01, 9.904, -8.007], [4.008, 9.904, -8.007], [0.004, 4.181, -7.981], [4.013, 4.181, -7.983], [8.029, 0.0, -6.022], [6.022, 7.089, -6.022], [8.029, 5.667, -6.022], [6.022, 1.422, -6.022], [4.015, 0.0, -6.022], [2.007, 7.089, -6.022], [4.015, 5.667, -6.022], [2.007, 1.422, -6.022], [6.022, 8.5, -4.015], [6.022, 2.833, -4.015], [2.007, 8.5, -4.015], [2.007, 2.833, -4.015], [8.029, 9.911, -4.015], [8.029, 4.245, -4.015], [4.015, 9.911, -4.015], [4.015, 4.245, -4.015], [8.029, 0.0, -2.007], [6.022, 7.089, -2.007], [8.029, 5.667, -2.007], [6.022, 1.422, -2.007], [4.015, 0.0, -2.007], [2.007, 7.089, -2.007], [4.015, 5.667, -2.007], [2.007, 1.422, -2.007], [6.022, 8.5, 0.0], [6.022, 2.833, 0.0], [2.007, 8.5, 0.0], [2.007, 2.833, 0.0], [8.029, 9.911, 0.0], [8.029, 4.245, 0.0], [4.015, 9.911, 0.0], [4.015, 4.245, 0.0], [8.029, 0.0, 2.007], [6.022, 7.089, 2.007], [8.029, 5.667, 2.007], [6.022, 1.422, 2.007], [4.015, 0.0, 2.007], [2.007, 7.089, 2.007], [4.015, 5.667, 2.007], [2.007, 1.422, 2.007], [6.022, 8.5, 4.015], [6.022, 2.833, 4.015], [2.007, 8.5, 4.015], [2.007, 2.833, 4.015], [8.029, 9.911, 4.015], [8.029, 4.245, 4.015], [4.015, 9.911, 4.015], [4.015, 4.245, 4.015], [8.029, 0.0, 6.022], [6.022, 7.089, 6.022], [8.029, 5.667, 6.022], [6.022, 1.422, 6.022], [4.015, 0.0, 6.022], [2.007, 7.089, 6.022], [4.015, 5.667, 6.022], [2.007, 1.422, 6.022], [8.026, 4.216, 7.992], [4.012, 9.919, 8.031], [8.027, 9.917, 8.044], [4.011, 4.238, 8.053], [6.012, 2.832, 8.033], [2.01, 2.833, 8.033], [6.015, 8.492, 8.036], [2.009, 8.492, 8.037], [4.009, 11.4, 10.001], [8.025, 5.598, 9.999], [8.024, 11.393, 10.025], [4.011, 5.594, 10.122], [6.019, 7.017, 10.02], [2.003, 7.016, 10.02], [6.016, 1.489, 10.08], [2.005, 1.49, 10.081], [4.008, 9.93, 11.924], [6.005, 8.571, 11.891], [2.01, 8.57, 11.891], [8.023, 9.926, 11.961], [8.023, 4.249, 12.078], [5.999, 2.772, 12.198], [2.018, 2.772, 12.199], [4.008, 4.271, 12.272], [8.023, 6.132, 13.716], [4.012, 10.992, 14.15], [6.001, 7.515, 14.094], [2.018, 7.512, 14.094], [-0.004, 11.045, 14.177], [5.99, 1.205, 14.141], [2.033, 1.204, 14.142], [4.011, 5.896, 14.218], [8.021, 4.242, 15.372], [2.003, 10.036, 16.251], [6.014, 10.036, 16.252], [6.035, 6.24, 16.522], [1.977, 6.238, 16.523], [6.05, 2.507, 16.577], [1.963, 2.506, 16.578], [4.005, 4.354, 17.258], [4.005, 8.157, 17.3], [8.02, 8.151, 17.32], [4.006, 0.594, 17.322], [8.021, 0.587, 17.328], [8.021, 4.395, 17.689], [4.005, 10.032, 18.8], [4.005, 6.266, 18.819], [8.019, 10.03, 18.823], [4.005, 2.453, 18.894], [8.02, 6.34, 18.946], [8.02, 2.417, 18.952], [5.99, 8.176, 19.506], [2.021, 8.176, 19.506], [5.998, 0.552, 19.506], [2.014, 0.552, 19.507], [5.967, 4.371, 19.581], [2.043, 4.372, 19.582], [4.001, 10.024, 21.731], [8.016, 10.026, 21.729], [4.001, 2.472, 21.758], [8.016, 2.48, 21.766], [4.001, 6.262, 21.752], [8.016, 6.258, 21.769], [1.993, 0.581, 22.412], [6.01, 0.581, 22.412], [1.994, 4.373, 22.447], [6.009, 4.373, 22.447], [1.993, 8.142, 22.426], [6.01, 8.142, 22.426], [1.993, 10.026, 23.991], [6.008, 10.026, 23.991], [1.993, 2.473, 23.993], [6.008, 2.473, 23.992], [1.992, 6.256, 24.023], [6.008, 6.256, 24.022], [8.015, 0.579, 24.663], [4.0, 0.58, 24.664], [8.015, 4.372, 24.7], [4.0, 4.369, 24.697], [8.015, 8.141, 24.705], [4.0, 8.136, 24.69], [1.993, 10.001, 26.889], [5.999, 10.0, 26.891], [1.99, 2.512, 26.85], [6.003, 2.512, 26.85], [1.993, 6.269, 26.944], [6.001, 6.27, 26.944], [8.01, 0.608, 27.496], [3.995, 0.598, 27.514], [8.012, 4.405, 27.585], [3.997, 4.401, 27.586], [8.012, 8.107, 27.612], [3.995, 8.076, 27.544], [8.011, 10.056, 29.004], [3.995, 9.964, 28.979], [8.009, 2.479, 29.077], [3.995, 2.507, 29.051], [8.01, 6.292, 29.232], [3.995, 6.382, 29.349]]}, "structure_relaxed_in_r2scan": {"lattice_angstrom": [[8.029, 0.0, 0.0], [0.0, 11.333, 0.0], [1.987, 3.469, 45.728]], "species": ["Lu", "Lu", "Lu", "Lu", "Lu", "Lu", "Si", "As", "Lu", "Lu", "Si", "Si", "Si", "Lu", "Lu", "As", "As", "Lu", "Lu", "As", "As", "As", "As", "As", "As", "Ga", "Ga", "Ga", "Ga", "Al", "Al", "Al", "Al", "As", "As", "As", "As", "Ga", "As", "Ga", "As", "Ga", "As", "Ga", "As", "Al", "Al", "Al", "Al", "As", "As", "As", "As", "Ga", "As", "Ga", "As", "Ga", "As", "Ga", "As", "Al", "Al", "Al", "Al", "As", "As", "As", "As", "Ga", "As", "Ga", "As", "Ga", "As", "Ga", "As", "Al", "Al", "Al", "Al", "As", "As", "As", "As", "Ga", "As", "Ga", "As", "Ga", "As", "Ga", "As", "As", "As", "As", "As", "Al", "Al", "Al", "Al", "Ga", "Ga", "Ga", "Ga", "As", "As", "As", "As", "As", "Al", "Al", "As", "As", "Al", "Al", "As", "Ga", "Ga", "As", "As", "Ga", "As", "As", "Ga", "As", "Lu", "Lu", "Lu", "Lu", "Lu", "Lu", "Si", "Si", "Si", "Si", "Si", "Si", "Si", "Si", "Si", "Si", "Si", "Si", "Lu", "Lu", "Lu", "Lu", "Lu", "Lu", "Lu", "Lu", "Lu", "Lu", "Lu", "Lu", "Si", "Si", "Si", "Si", "Si", "Si", "Si", "Si", "Si", "Si", "Si", "Si", "Lu", "Lu", "Lu", "Lu", "Lu", "Lu", "Lu", "Lu", "Lu", "Lu", "Lu", "Lu", "Si", "Si", "Si", "Si", "Si", "Si", "Si", "Si", "Si", "Si", "Si", "Si"], "cartesian_positions_angstrom": [[0.021, 8.442, -16.011], [4.006, 8.442, -16.011], [0.008, 0.868, -15.912], [4.019, 0.868, -15.912], [7.964, 4.803, -15.582], [4.091, 4.802, -15.582], [6.029, 7.287, -14.417], [2.014, 7.319, -14.273], [2.012, 10.091, -13.737], [6.027, 10.078, -13.751], [6.027, 5.212, -13.342], [0.02, 0.562, -13.241], [4.004, 0.562, -13.242], [2.013, 2.51, -12.956], [6.027, 2.42, -12.843], [4.005, 4.43, -12.351], [8.05, 4.43, -12.351], [8.001, 7.299, -12.356], [4.054, 7.3, -12.355], [0.006, 10.016, -11.81], [4.017, 10.017, -11.81], [2.011, 1.57, -10.179], [6.026, 1.539, -10.12], [2.012, 7.105, -10.171], [6.026, 7.108, -10.162], [8.046, 5.576, -9.942], [4.005, 5.575, -9.942], [0.012, 11.492, -9.858], [4.011, 11.492, -9.858], [2.01, 2.776, -8.08], [6.025, 2.788, -8.064], [2.01, 8.482, -8.071], [6.024, 8.492, -8.063], [0.008, 9.9, -7.998], [4.012, 9.9, -7.998], [0.005, 4.19, -7.983], [4.014, 4.19, -7.983], [8.029, 0.0, -6.022], [6.022, 7.089, -6.022], [8.029, 5.667, -6.022], [6.022, 1.422, -6.022], [4.015, 0.0, -6.022], [2.007, 7.089, -6.022], [4.015, 5.667, -6.022], [2.007, 1.422, -6.022], [6.022, 8.5, -4.015], [6.022, 2.833, -4.015], [2.007, 8.5, -4.015], [2.007, 2.833, -4.015], [8.029, 9.911, -4.015], [8.029, 4.245, -4.015], [4.015, 9.911, -4.015], [4.015, 4.245, -4.015], [8.029, 0.0, -2.007], [6.022, 7.089, -2.007], [8.029, 5.667, -2.007], [6.022, 1.422, -2.007], [4.015, 0.0, -2.007], [2.007, 7.089, -2.007], [4.015, 5.667, -2.007], [2.007, 1.422, -2.007], [6.022, 8.5, 0.0], [6.022, 2.833, 0.0], [2.007, 8.5, 0.0], [2.007, 2.833, 0.0], [8.029, 9.911, 0.0], [8.029, 4.245, 0.0], [4.015, 9.911, 0.0], [4.015, 4.245, 0.0], [8.029, 0.0, 2.007], [6.022, 7.089, 2.007], [8.029, 5.667, 2.007], [6.022, 1.422, 2.007], [4.015, 0.0, 2.007], [2.007, 7.089, 2.007], [4.015, 5.667, 2.007], [2.007, 1.422, 2.007], [6.022, 8.5, 4.015], [6.022, 2.833, 4.015], [2.007, 8.5, 4.015], [2.007, 2.833, 4.015], [8.029, 9.911, 4.015], [8.029, 4.245, 4.015], [4.015, 9.911, 4.015], [4.015, 4.245, 4.015], [8.029, 0.0, 6.022], [6.022, 7.089, 6.022], [8.029, 5.667, 6.022], [6.022, 1.422, 6.022], [4.015, 0.0, 6.022], [2.007, 7.089, 6.022], [4.015, 5.667, 6.022], [2.007, 1.422, 6.022], [8.027, 4.218, 7.989], [4.013, 9.931, 8.027], [8.028, 9.925, 8.033], [4.012, 4.24, 8.042], [6.012, 2.834, 8.031], [2.013, 2.835, 8.031], [6.015, 8.499, 8.03], [2.01, 8.499, 8.03], [4.011, 11.412, 9.995], [8.026, 5.604, 9.988], [8.026, 11.395, 10.013], [4.012, 5.586, 10.11], [6.014, 7.008, 10.0], [2.009, 7.008, 10.001], [6.02, 1.496, 10.081], [2.002, 1.496, 10.081], [4.01, 9.928, 11.894], [6.002, 8.559, 11.866], [2.018, 8.559, 11.866], [8.025, 9.909, 11.925], [8.025, 4.282, 12.077], [6.008, 2.786, 12.205], [2.012, 2.786, 12.205], [4.01, 4.281, 12.275], [8.023, 6.175, 13.725], [4.009, 11.028, 14.109], [5.995, 7.547, 14.102], [2.022, 7.546, 14.102], [-0.006, 11.037, 14.135], [6.006, 1.185, 14.126], [2.012, 1.186, 14.126], [4.009, 5.958, 14.162], [8.022, 4.239, 15.337], [2.004, 10.019, 16.218], [6.012, 10.018, 16.218], [6.068, 6.231, 16.551], [1.946, 6.231, 16.551], [6.064, 2.504, 16.566], [1.95, 2.504, 16.566], [4.007, 4.332, 17.244], [4.007, 8.157, 17.288], [8.021, 8.156, 17.347], [4.007, 0.61, 17.292], [8.021, 0.596, 17.328], [8.021, 4.39, 17.664], [4.005, 10.037, 18.806], [4.006, 6.291, 18.844], [8.02, 10.036, 18.856], [4.005, 2.451, 18.881], [8.02, 6.327, 18.974], [8.02, 2.426, 18.955], [5.994, 8.19, 19.529], [2.017, 8.19, 19.529], [6.0, 0.557, 19.504], [2.01, 0.557, 19.504], [5.967, 4.373, 19.558], [2.044, 4.373, 19.558], [4.004, 10.022, 21.756], [8.018, 10.028, 21.762], [4.004, 2.48, 21.768], [8.018, 2.488, 21.776], [4.004, 6.264, 21.765], [8.018, 6.261, 21.8], [1.996, 0.593, 22.41], [6.01, 0.593, 22.41], [1.997, 4.375, 22.446], [6.009, 4.375, 22.447], [1.994, 8.136, 22.449], [6.012, 8.136, 22.45], [2.005, 10.032, 24.031], [6.001, 10.033, 24.032], [1.998, 2.486, 24.009], [6.008, 2.486, 24.009], [1.994, 6.261, 24.058], [6.012, 6.261, 24.058], [8.017, 0.597, 24.65], [4.002, 0.596, 24.654], [8.017, 4.372, 24.695], [4.002, 4.378, 24.702], [8.017, 8.146, 24.726], [4.002, 8.123, 24.719], [1.996, 10.006, 26.934], [6.006, 10.006, 26.934], [2.001, 2.519, 26.869], [6.001, 2.519, 26.869], [1.994, 6.281, 26.998], [6.008, 6.281, 26.998], [8.015, 0.634, 27.461], [4.0, 0.596, 27.508], [8.015, 4.407, 27.591], [4.001, 4.409, 27.605], [8.015, 8.103, 27.689], [4.001, 8.086, 27.67], [8.014, 10.071, 28.983], [4.001, 10.004, 29.028], [8.015, 2.478, 29.089], [4.0, 2.495, 29.068], [8.015, 6.262, 29.286], [4.0, 6.359, 29.428]]}}, {"contact_face": "(110)", "contact_strains_percent": [6.9, 2.7], "area_angstrom2": 68.3, "formula": "Al16As39Ga18Lu25Si18", "electron_barrier_eV": 0.78, "hole_barrier_eV": 0.96, "interface_energy_J_per_m2": 0.14, "rough_electron_barriers_at_the_semiconductors_upper_and_lower_faces_from_the_field_in_its_middle_eV": [1.01, 0.55], "depth_of_the_deepest_atom_whose_bonding_differs_from_the_bulks_angstrom": 3.8, "k_mesh": [4, 4, 1], "largest_force_eV_per_angstrom": 0.069, "relaxation_settled": true, "thickest_mixed_layer_angstrom": 1.7, "contact_atoms": 43, "contact_atoms_over_3.6_angstrom_from_the_semiconductors": 30, "structure_from_the_learned_potential": {"lattice_angstrom": [[4.015, 5.667, 0.0], [-8.029, 5.667, 0.0], [2.862, -1.178, 37.819]], "species": ["Si", "Si", "Si", "Si", "Si", "Si", "Lu", "Lu", "Lu", "Lu", "Lu", "Lu", "As", "As", "As", "As", "Ga", "As", "Lu", "Ga", "Ga", "Al", "Al", "Al", "As", "As", "As", "Ga", "As", "Ga", "As", "Ga", "As", "Al", "Al", "Al", "As", "As", "As", "Ga", "As", "Ga", "As", "Ga", "As", "Al", "Al", "Al", "As", "As", "As", "Ga", "As", "Ga", "As", "Ga", "As", "Al", "Al", "Al", "As", "As", "As", "Ga", "As", "Ga", "As", "Ga", "As", "As", "As", "As", "Al", "Al", "Al", "Ga", "Ga", "As", "As", "Ga", "As", "As", "As", "Al", "As", "As", "Lu", "Lu", "Lu", "Lu", "Lu", "Lu", "Si", "Si", "Si", "Si", "Si", "Si", "Lu", "Lu", "Lu", "Lu", "Lu", "Lu", "Si", "Si", "Si", "Si", "Si", "Si", "Lu", "Lu", "Lu", "Lu", "Lu", "Lu"], "cartesian_positions_angstrom": [[0.771, 7.97, -15.267], [-4.595, 6.11, -15.21], [2.13, 4.188, -15.199], [-1.286, 9.39, -14.605], [0.084, 5.544, -14.591], [-6.638, 7.511, -14.55], [-2.564, 4.649, -13.754], [2.762, 6.642, -13.71], [-3.883, 8.443, -13.553], [-0.478, 7.51, -12.575], [-6.004, 5.555, -12.506], [0.842, 3.715, -12.414], [-3.315, 6.419, -11.77], [3.307, 4.787, -11.788], [-1.806, 2.907, -11.726], [-1.75, 8.912, -10.667], [1.167, 6.563, -10.274], [-6.466, 7.3, -10.138], [-1.625, 5.118, -10.063], [-4.789, 5.454, -9.912], [3.626, 5.914, -9.61], [-1.848, 2.434, -8.219], [-1.94, 8.648, -8.132], [-6.05, 8.491, -8.028], [-0.005, 4.224, -8.068], [-3.802, 4.262, -8.016], [-4.046, 9.889, -7.934], [-4.015, 5.667, -6.022], [-2.007, 7.089, -6.022], [4.015, 5.667, -6.022], [-6.022, 7.089, -6.022], [0.0, 5.667, -6.022], [-2.007, 1.422, -6.022], [-2.007, 8.5, -4.015], [2.007, 2.833, -4.015], [-2.007, 2.833, -4.015], [-4.015, 4.245, -4.015], [-4.015, 9.911, -4.015], [0.0, 4.245, -4.015], [-4.015, 5.667, -2.007], [-2.007, 7.089, -2.007], [4.015, 5.667, -2.007], [-6.022, 7.089, -2.007], [0.0, 5.667, -2.007], [-2.007, 1.422, -2.007], [-2.007, 8.5, 0.0], [-6.022, 8.5, 0.0], [-2.007, 2.833, 0.0], [-4.015, 4.245, 0.0], [-4.015, 9.911, 0.0], [0.0, 4.245, 0.0], [-4.015, 5.667, 2.007], [-2.007, 7.089, 2.007], [4.015, 5.667, 2.007], [-6.022, 7.089, 2.007], [0.0, 5.667, 2.007], [-2.007, 1.422, 2.007], [-2.007, 8.5, 4.015], [-6.022, 8.5, 4.015], [-2.007, 2.833, 4.015], [-4.015, 4.245, 4.015], [-4.015, 9.911, 4.015], [0.0, 4.245, 4.015], [-4.015, 5.667, 6.022], [-2.007, 7.089, 6.022], [4.015, 5.667, 6.022], [-6.022, 7.089, 6.022], [0.0, 5.667, 6.022], [-2.007, 1.422, 6.022], [-4.045, 4.168, 7.925], [0.042, 4.223, 7.991], [-4.038, 9.939, 8.076], [-1.981, 2.86, 7.977], [-2.084, 8.537, 8.027], [-5.976, 8.426, 8.151], [-0.054, 5.817, 9.813], [-4.083, 5.572, 9.867], [2.086, 7.07, 9.915], [-2.149, 7.06, 10.028], [-3.897, 11.374, 10.081], [-5.944, 7.16, 10.313], [-3.873, 3.981, 11.74], [-0.134, 4.704, 11.903], [-1.664, 2.832, 11.858], [-3.868, 10.634, 12.46], [-2.661, 7.08, 12.495], [-5.256, 5.867, 13.098], [-0.036, 7.439, 13.227], [1.811, 3.842, 13.341], [-1.947, 4.774, 14.102], [-0.558, 1.132, 14.406], [-3.19, 8.755, 14.447], [-4.545, 3.909, 15.325], [-5.794, 7.645, 15.349], [0.901, 5.78, 15.371], [0.1, 3.493, 15.863], [-1.22, 7.149, 15.9], [-6.538, 5.364, 15.961], [2.869, 4.409, 16.935], [-2.512, 2.527, 16.892], [-3.795, 6.244, 16.894], [-1.797, 9.103, 17.979], [-7.163, 7.269, 17.983], [-0.466, 5.346, 17.993], [-4.423, 8.176, 18.962], [2.252, 6.324, 18.986], [-3.099, 4.413, 18.983], [-5.153, 5.81, 19.535], [1.526, 3.948, 19.548], [0.194, 7.708, 19.547], [-3.77, 10.536, 20.536], [-1.108, 3.019, 20.549], [-2.446, 6.778, 20.558], [-4.432, 3.95, 21.625], [-5.758, 7.722, 21.581], [0.917, 5.848, 21.631]]}, "structure_relaxed_in_r2scan": {"lattice_angstrom": [[4.015, 5.667, 0.0], [-8.029, 5.667, 0.0], [2.979, -1.128, 37.951]], "species": ["Si", "Si", "Si", "Si", "Si", "Si", "Lu", "Lu", "Lu", "Lu", "Lu", "Lu", "As", "As", "As", "As", "Ga", "As", "Lu", "Ga", "Ga", "Al", "Al", "Al", "As", "As", "As", "Ga", "As", "Ga", "As", "Ga", "As", "Al", "Al", "Al", "As", "As", "As", "Ga", "As", "Ga", "As", "Ga", "As", "Al", "Al", "Al", "As", "As", "As", "Ga", "As", "Ga", "As", "Ga", "As", "Al", "Al", "Al", "As", "As", "As", "Ga", "As", "Ga", "As", "Ga", "As", "As", "As", "As", "Al", "Al", "Al", "Ga", "Ga", "As", "As", "Ga", "As", "As", "As", "Al", "As", "As", "Lu", "Lu", "Lu", "Lu", "Lu", "Lu", "Si", "Si", "Si", "Si", "Si", "Si", "Lu", "Lu", "Lu", "Lu", "Lu", "Lu", "Si", "Si", "Si", "Si", "Si", "Si", "Lu", "Lu", "Lu", "Lu", "Lu", "Lu"], "cartesian_positions_angstrom": [[0.782, 7.95, -15.26], [-4.589, 6.072, -15.217], [2.138, 4.154, -15.2], [-1.315, 9.344, -14.595], [0.031, 5.504, -14.561], [-6.652, 7.451, -14.549], [-2.589, 4.62, -13.708], [2.74, 6.598, -13.681], [-3.92, 8.412, -13.559], [-0.478, 7.506, -12.56], [-5.994, 5.509, -12.487], [0.883, 3.65, -12.432], [-3.293, 6.421, -11.739], [3.29, 4.789, -11.708], [-1.756, 2.886, -11.685], [-1.79, 8.886, -10.647], [1.203, 6.534, -10.312], [-6.428, 7.31, -10.136], [-1.665, 5.084, -10.041], [-4.771, 5.43, -9.936], [3.678, 5.936, -9.584], [-1.822, 2.424, -8.245], [-1.942, 8.668, -8.124], [-6.05, 8.49, -8.03], [0.0, 4.221, -8.061], [-3.796, 4.256, -8.008], [-4.042, 9.886, -7.918], [-4.015, 5.667, -6.022], [-2.007, 7.089, -6.022], [4.015, 5.667, -6.022], [-6.022, 7.089, -6.022], [0.0, 5.667, -6.022], [-2.007, 1.422, -6.022], [-2.007, 8.5, -4.015], [2.007, 2.833, -4.015], [-2.007, 2.833, -4.015], [-4.015, 4.245, -4.015], [-4.015, 9.911, -4.015], [0.0, 4.245, -4.015], [-4.015, 5.667, -2.007], [-2.007, 7.089, -2.007], [4.015, 5.667, -2.007], [-6.022, 7.089, -2.007], [0.0, 5.667, -2.007], [-2.007, 1.422, -2.007], [-2.007, 8.5, 0.0], [-6.022, 8.5, 0.0], [-2.007, 2.833, 0.0], [-4.015, 4.245, 0.0], [-4.015, 9.911, 0.0], [0.0, 4.245, 0.0], [-4.015, 5.667, 2.007], [-2.007, 7.089, 2.007], [4.015, 5.667, 2.007], [-6.022, 7.089, 2.007], [0.0, 5.667, 2.007], [-2.007, 1.422, 2.007], [-2.007, 8.5, 4.015], [-6.022, 8.5, 4.015], [-2.007, 2.833, 4.015], [-4.015, 4.245, 4.015], [-4.015, 9.911, 4.015], [0.0, 4.245, 4.015], [-4.015, 5.667, 6.022], [-2.007, 7.089, 6.022], [4.015, 5.667, 6.022], [-6.022, 7.089, 6.022], [0.0, 5.667, 6.022], [-2.007, 1.422, 6.022], [-4.043, 4.196, 7.931], [0.045, 4.243, 7.987], [-4.028, 9.936, 8.053], [-1.978, 2.881, 7.969], [-2.068, 8.54, 8.025], [-5.982, 8.44, 8.149], [-0.041, 5.864, 9.799], [-4.061, 5.624, 9.878], [2.113, 7.066, 9.864], [-2.134, 7.111, 10.057], [-3.888, 11.373, 10.055], [-5.959, 7.195, 10.321], [-3.886, 3.923, 11.651], [-0.203, 4.728, 11.886], [-1.67, 2.797, 11.83], [-3.92, 10.606, 12.413], [-2.762, 7.008, 12.538], [-5.29, 5.718, 13.1], [-0.114, 7.41, 13.192], [1.784, 3.707, 13.181], [-1.95, 4.724, 14.118], [-0.591, 1.077, 14.383], [-3.238, 8.738, 14.46], [-4.551, 3.83, 15.289], [-5.828, 7.616, 15.314], [0.897, 5.723, 15.32], [0.09, 3.433, 15.859], [-1.272, 7.126, 15.942], [-6.624, 5.348, 15.979], [2.836, 4.377, 16.96], [-2.544, 2.472, 16.921], [-3.847, 6.203, 16.912], [-1.767, 9.106, 18.006], [-7.119, 7.242, 18.021], [-0.407, 5.329, 18.014], [-4.37, 8.173, 19.012], [2.314, 6.322, 19.037], [-3.045, 4.41, 19.024], [-5.16, 5.78, 19.635], [1.522, 3.912, 19.645], [0.185, 7.684, 19.64], [-3.753, 10.523, 20.643], [-1.097, 3.0, 20.648], [-2.423, 6.76, 20.645], [-4.328, 3.959, 21.745], [-5.656, 7.722, 21.707], [1.021, 5.86, 21.746]]}}], "notes_on_the_results": {"known_limit": "Where our DFT code holds a lanthanide's 4f shell in the core, it uses pslibrary's PAW files with an added f projector. That projector was set by agreement with VASP, so a repeat in VASP isn't wholly independent. ", "notes": ["in cells 1, 3 and 4 the two interfaces together are rich in the semiconductor's anions, as the search could choose among a face's endings and add atoms; a real contact with fewer to draw on could have another barrier", "the relaxation of cell 3 stopped before it had settled, so those values aren't a fully relaxed interface's", "the chemical potentials given are in the middle of the range that the two crystals allow; the search could add or remove atoms at those, as if from a reservoir, and the interface energy includes what that gained; had the two crystals been their only source, with pure elements left over, the same cells would give about 1.2 J/m², or less if those elements reacted in turn", "in all of its cells the two crystals have mixed, so the interface isn't abrupt: the barrier there is that of the mixed layer found, and not of the contact's own crystal and face, and the interface energy includes the heat of that reaction, as far as this thin cell and short search let it go"]}, "run_times": ["structure search with the learned potential PET-MAD, 8 runs (116 to 192 atoms): 587 to 980 s each on 16 vCPUs (AMD EPYC, Intel Xeon).", "r²SCAN relaxation in our DFT code, 4 runs (116 to 192 atoms): 852 to 4,746 s each on 16 vCPUs (AMD EPYC, Intel Xeon).", "r²SCAN single point in our DFT code, 2 runs (116 to 171 atoms): 438 to 1,630 s each on 16 vCPUs (AMD EPYC, Intel Xeon).", "r²SCAN single point in our DFT code, 2 runs (168 to 192 atoms): 221 to 476 s each on 60 vCPUs (AMD EPYC)."]}